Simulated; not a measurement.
{"formula": "Tl2Pd2US4", "space_group": "C2/m", "property": "band gap", "method": {"name": "HSE06, without phonons or spin–orbit coupling", "program": "dft", "known_error": "In our tests HSE06 left no gap in two magnets that are measured to have one of about 1 eV or more."}, "notes": ["The calculation keeps the crystal's symmetry, so it could miss a gap that needs orbitals or charges to order, or atoms to pair.", "The remaining notes are on the crystal's structure and ground state.", "A partly filled 5f shell has several states in r²SCAN, and a calculation can end in one that is up to 0.1 eV per atom above the lowest, with another gap and another ranking of the magnetic orders. In our tests, r²SCAN's volumes for metals with moments on uranium ran from 4% too small to 7% too large.", "DFT can miss strong correlation in the 5f bands of uranium, so the real states at the Fermi level may be quite different.", "r²SCAN can give a metal moments that are too large, or that the real one lacks, and can choose the wrong order."], "caution": "The crystal's structure or ground state is in some doubt; see the notes after the results.", "values": {"band_gap_eV": 0.0}, "structure": {"cell": {"a": 14.398, "b": 4.021, "c": 7.738, "beta": 110.17}, "sites": [["Tl", "4i", 0.1367, 0, 0.5843], ["Pd", "4i", 0.3057, 0, -0.0358], ["U", "2a", 0, 0, 0], ["S", "4i", 0.1916, 0, 0.1945], ["S", "4i", 0.4781, 0, 0.2132]], "relaxed_in": "r²SCAN", "starting_structure": "a calculated one from the Alexandria database"}, "ground_state": {"method": "r²SCAN", "program": "dft", "energy_above_hull_meV_per_atom": 55, "band_gap_eV": 0.0, "band_gap_with_spin_orbit_eV": 0.0, "magnetic_order": "antiferromagnetic"}, "notes_on_the_results": {"notes": ["The bands touch, cross or nearly do, so any gap is under 0.05 eV.", "The band edges aren't followed once the gap has closed, so how far the bands overlap or have crossed is unknown.", "The remaining notes are on the crystal's structure and ground state.", "The ground state's moments on uranium are the spins alone, without the orbital moments that spin–orbit coupling brings. The real moments on uranium, and their order, may be quite different, and in many such metals they vanish.", "The ground state's bands, in r²SCAN, touch or overlap only slightly, and that functional can close a real gap."]}, "run_times": {"this_property": ["HSE06 single point with band energies, with its SCF unconverged (18 atoms, 36 k-points, bands at 11 k-points, spin-polarised): 3.6 min on 32 vCPUs (Intel Xeon).", "HSE06 single point with band energies, 2 runs (18 atoms, 36 k-points, bands at 11 k-points, spin-polarised): 16 to 68 min each on 32 vCPUs (Intel Xeon).", "PBEsol+U single point, 3 runs (18 atoms, 8 k-points, spin-polarised): 28 s to 6.7 min each on 4 vCPUs (Intel Xeon), summing to 8.6 min.", "PBEsol+U single point (18 atoms, 8 k-points, spin-polarised): 72 s on 16 vCPUs (Intel Xeon).", "PBEsol+U search for the lowest filling of the orbitals (18 atoms, 8 k-points, spin-polarised, light settings): 4.7 min on 4 vCPUs (Intel Xeon).", "Together these used 48 vCPU-hours."]}}